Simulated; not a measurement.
{"material": "R-3m Al₄C₃(0001) on P4₂/ncm AuBr(001)", "family": "junctions of semiconductors and insulators", "design": {"substrate": "AuBr", "film": "Al4C3", "fit": 1}, "method": "One abrupt interface between two stoichiometric slabs in vacuum, at 0 K, with the film strained to the substrate. Indices are on the axes of each space group's standard setting. Each crystal was relaxed beforehand in r²SCAN+rVV10 in VASP. The learned potential PET-MAD ranked its faces and endings, and with D3 chose the arrangement, and but for magnetic metals and some other magnets set the film's thinning and inner displacements and each slab's far face, which DFT holds as they are. r²SCAN+rVV10 in our DFT code (PAW, 480 eV, dipole correction) relaxed up to 6 Å on each side of the interface, and the same atoms of each slab alone, for up to three pairs of endings. The values are those of the pair with the highest work of separation less the cost of its two cuts, which is the potential's less what the bare slabs gain in DFT. Band edges are those of the unstrained bulk crystals in HSE06, plus any spin–orbit shift from r²SCAN in VASP, lined up by the atoms' potentials in each slab's middle, and followed to the interface along any field there.", "check_against_measurements": {"summary": "The valence offsets were compared with published measurements on 103 pairs, whatever face was measured, and the conduction offsets on 40, many of them derived from measured gaps. They were 0.91 and 0.93 eV off (root mean square). Half of the valence offsets were within 0.38 eV, but 19 missed by over 1 eV, and the worst by 3.9 eV. Sorted afterwards, those with a face that is said to be made neutral by a partly filled plane, or with a warning of a field, did no better than predicting no change, and those with a gap of over 6 eV were about 1.2 eV off. The work and the dipole are unchecked. About a fifth of the library was added after this comparison: most of its magnets, ordered alloys and semimetals, every crystal of over 24 atoms, and those with Pr, Nd or a noble gas.", "properties": {"valence offset": {"bar": "missed, with a mean error in a change of 0.92 eV, against a bar of 0.35 and 1.76 for predicting no change", "least_change_taken_as_resolved": "0.95 eV"}, "conduction offset": {"bar": "missed, with a mean error in a change of 0.70 eV, against a bar of 0.35 and 1.42 for predicting no change", "least_change_taken_as_resolved": "0.95 eV"}}}, "known_limit": "Our DFT code often warns that a k-mesh, which is shifted off Γ, lacks the crystal's symmetry. For 107 bulk crystals with that warning, the HSE06 gaps were within 0.1 eV of VASP's. Its effect on the slabs is untested.", "warnings": ["Nothing tests how far the two crystals would react in time, or whether this interface could be grown. Other faces, endings or oxygen contents can give very different values."], "caution": "Some of these results are doubtful; see the notes after them.", "substrate": {"formula": "AuBr", "space_group": "P4_2/ncm", "lattice_lengths_A": [4.184, 4.184, 12.564], "face": "(001)", "cells_in_the_ending": 1, "outer_planes_before_relaxing": "Br, Au₂ at 2.0 Å", "on_the_relaxed_bare_face": "each element's outermost atom lies at a depth of 0.0 Å for Br and 2.0 Å for Au", "hse06_gap_eV": 2.5, "r2scan_rvv10_gap_without_spin_orbit_coupling_eV": 1.82, "spin_orbit_coupling_included": true, "bare_ionisation_energy_eV": 5.8, "bare_electron_affinity_eV": 3.3}, "film": {"formula": "Al4C3", "space_group": "R-3m", "lattice_lengths_A": [3.33, 3.33, 24.898], "face": "(0001)", "cells_in_the_ending": 1, "outer_planes_before_relaxing": "Al, C at 0.3 Å, Al at 2.2 Å", "on_the_relaxed_bare_face": "each element's outermost atom lies at a depth of 0.0 Å for Al and 0.2 Å for C", "note": "The lattice lengths are the unstrained crystal's, and the bare levels the strained film's.", "hse06_gap_eV": 2.14, "r2scan_rvv10_gap_without_spin_orbit_coupling_eV": 1.67, "spin_orbit_coupling_included": false, "bare_ionisation_energy_eV": 4.76, "bare_electron_affinity_eV": 2.62}, "fit": "9 cells of Al₄C₃(0001) on 5 of AuBr(001), with [10-10] along [110], in 87.5 Å² and 249 atoms; the film is strained by +2.6% and −1.3% in the plane and +0.0% along its normal", "values": {"valence_offset_eV": 1.0, "conduction_offset_eV": 0.64, "work_of_separation_J_per_m2": 0.29, "shortest_distance_across_A": 3.27, "interface_dipole_eV": -0.04, "alignment": "staggered (type II), with the lower conduction edge in AuBr and the higher valence edge in Al₄C₃"}, "standard_errors": {}, "definitions": {"valence_offset_eV": "The film's valence edge less the substrate's.", "conduction_offset_eV": "The film's conduction edge less the substrate's.", "work_of_separation_J_per_m2": "The energy to part the interface into two relaxed slabs, with the film still strained.", "shortest_distance_across_A": "The shortest distance between an atom of the substrate and one of the film.", "interface_dipole_eV": "How far joining raises the film's levels against the substrate's, from where a common vacuum level puts them."}, "search": ["the learned potential PET-MAD, with D3's dispersion, relaxed 32 placings, and has a work of separation of 0.31 J/m² for this one", "AuBr ends, before relaxing and in one cell of its face, in Br, Au₂ at 2.0 Å", "Al₄C₃ ends, before relaxing and in one cell of its face, in Al, C at 0.3 Å, Al at 2.2 Å"], "other_endings": [], "bonding": "shortest distance across 3.27 Å (Al–Br, the film's atom first); contacts within 1.17 times their covalent radii and 0.7 Å of both atoms' shortest: none", "structure": {"cell_A": [[4.184, 4.184, 0.0], [-12.551, 8.367, 0.0], [0.0, 0.0, 56.0]], "symbols": "Br Au Au Br Br Au Au Br Br Au Au Br Br Au Au Br Br Au Au Br Br Au Au Br Br Au Au Br Br Au Au Br Br Au Au Br Br Au Au Br Br Au Au Br Br Au Au Br Br Au Au Br Br Au Au Br Br Au Au Br Al C Al C Al C Al Al C Al C Al C Al Al C Al C Al C Al Al C Al C Al C Al Al C Al C Al C Al Al C Al C Al C Al Al C Al C Al C Al Al C Al C Al C Al Al C Al C Al C Al Al C Al C Al C Al Al C Al C Al C Al Al C Al C Al C Al Al C Al C Al C Al Al C Al C Al C Al Al C Al C Al C Al Al C Al C Al C Al Al C Al C Al C Al Al C Al C Al C Al Al C Al C Al C Al Al C Al C Al C Al Al C Al C Al C Al Al C Al C Al C Al Al C Al C Al C Al Al C Al C Al C Al Al C Al C Al C Al Al C Al C Al C Al Al C Al C Al C Al", "substrate_atoms": 60, "positions_from_the_learned_potential_A": [[-8.37, 10.46, 6.75], [-7.32, 9.41, 8.75], [-9.41, 7.31, 8.75], [-6.27, 8.36, 10.73], [-8.37, 10.46, 13.03], [-5.23, 9.41, 15.02], [-7.32, 11.5, 15.02], [-6.28, 8.37, 17.01], [-8.39, 10.45, 19.28], [-7.32, 9.41, 21.26], [-9.43, 7.32, 21.26], [-6.24, 8.42, 23.28], [-4.18, 6.27, 6.75], [-3.14, 5.22, 8.75], [-1.04, 7.31, 8.75], [-2.09, 4.18, 10.73], [-4.18, 6.28, 13.03], [-1.05, 5.23, 15.02], [-3.14, 7.32, 15.02], [-2.09, 4.18, 17.01], [-4.2, 6.27, 19.29], [-3.13, 5.24, 21.27], [-1.05, 7.33, 21.27], [-2.06, 4.22, 23.29], [-8.37, 6.27, 6.75], [-7.32, 5.22, 8.75], [-5.23, 7.31, 8.75], [-2.09, 8.36, 10.73], [-8.37, 6.28, 13.03], [-5.23, 5.23, 15.02], [-7.32, 7.32, 15.02], [-6.28, 4.18, 17.01], [-8.37, 6.28, 19.29], [-7.32, 5.22, 21.26], [-5.24, 7.33, 21.27], [-6.25, 4.22, 23.29], [0.0, 2.09, 6.75], [-11.5, 9.41, 8.75], [-9.41, 11.5, 8.75], [-10.46, 8.36, 10.73], [-0.0, 2.09, 13.03], [-9.41, 9.41, 15.02], [1.05, 3.14, 15.02], [-10.46, 8.37, 17.01], [-0.01, 2.09, 19.28], [1.05, 1.05, 21.26], [3.14, 3.15, 21.27], [-10.44, 8.39, 23.28], [0.0, 6.27, 6.75], [1.05, 5.22, 8.75], [-1.04, 3.13, 8.75], [2.09, 4.18, 10.73], [-0.0, 6.28, 13.03], [-1.05, 1.05, 15.02], [-3.14, 3.14, 15.02], [2.09, 4.18, 17.01], [-0.01, 6.27, 19.28], [1.05, 5.22, 21.26], [-1.06, 3.14, 21.26], [2.14, 4.24, 23.28], [-6.65, 10.04, 49.25], [-8.03, 8.66, 49.02], [-8.03, 8.65, 47.08], [-6.62, 10.06, 46.07], [-8.46, 10.55, 45.09], [-8.47, 10.54, 43.18], [-6.59, 10.1, 42.84], [-8.48, 10.54, 41.03], [-6.6, 10.09, 40.69], [-6.62, 10.07, 38.78], [-8.46, 10.55, 37.79], [-11.24, 7.77, 36.8], [-11.26, 7.75, 34.88], [-8.45, 10.56, 34.55], [2.21, 2.63, 32.73], [-8.46, 10.56, 32.4], [-8.46, 10.54, 30.48], [-7.99, 8.7, 29.51], [-6.57, 10.12, 28.5], [-6.58, 10.1, 26.56], [-4.7, 9.66, 26.32], [3.58, 4.0, 49.25], [2.2, 2.62, 49.02], [2.19, 2.61, 47.08], [3.61, 4.02, 46.07], [1.76, 4.5, 45.09], [1.75, 4.5, 43.18], [3.63, 4.05, 42.84], [1.75, 4.49, 41.03], [3.63, 4.05, 40.69], [3.61, 4.03, 38.78], [1.76, 4.51, 37.79], [-1.02, 1.73, 36.8], [-1.04, 1.71, 34.88], [1.77, 4.52, 34.55], [-0.11, 4.96, 32.73], [1.77, 4.52, 32.4], [1.76, 4.5, 30.48], [2.24, 2.66, 29.51], [3.66, 4.07, 28.5], [3.64, 4.06, 26.56], [-11.21, 7.8, 26.29], [-9.91, 9.11, 49.25], [-11.28, 7.73, 49.02], [-11.29, 7.72, 47.08], [-9.88, 9.14, 46.07], [0.83, 1.25, 45.09], [0.82, 1.24, 43.18], [-9.85, 9.17, 42.84], [0.82, 1.24, 41.03], [-9.85, 9.16, 40.69], [-9.87, 9.14, 38.78], [0.83, 1.25, 37.79], [2.24, 2.66, 36.8], [2.22, 2.64, 34.88], [0.84, 1.26, 34.55], [-1.04, 1.7, 32.73], [0.84, 1.26, 32.4], [0.83, 1.25, 30.48], [-11.24, 7.77, 29.51], [-9.83, 9.18, 28.5], [-9.84, 9.17, 26.57], [-7.96, 8.73, 26.32], [-2.93, 2.14, 49.25], [-0.12, 4.95, 49.02], [-0.13, 4.93, 47.08], [-2.9, 2.16, 46.07], [-0.56, 6.83, 45.09], [-0.57, 6.82, 43.18], [-2.87, 2.19, 42.84], [-0.58, 6.82, 41.03], [-2.88, 2.19, 40.69], [-2.9, 2.17, 38.78], [-0.56, 6.83, 37.79], [-3.34, 4.05, 36.8], [-3.36, 4.03, 34.88], [-0.55, 6.84, 34.55], [-2.44, 7.28, 32.73], [-0.56, 6.84, 32.4], [-0.56, 6.82, 30.48], [-0.08, 4.98, 29.51], [-2.85, 2.21, 28.5], [-2.86, 2.2, 26.56], [-0.98, 1.75, 26.32], [0.32, 3.07, 49.25], [-1.05, 1.69, 49.02], [-1.06, 1.68, 47.08], [0.35, 3.09, 46.07], [-1.49, 3.57, 45.09], [-1.5, 3.57, 43.18], [0.38, 3.12, 42.84], [-1.51, 3.56, 41.03], [0.37, 3.12, 40.69], [0.36, 3.1, 38.78], [-1.49, 3.58, 37.79], [-0.09, 4.98, 36.8], [-0.11, 4.96, 34.88], [-1.48, 3.59, 34.55], [-3.37, 4.03, 32.73], [-1.49, 3.59, 32.4], [-1.49, 3.57, 30.48], [-1.01, 1.73, 29.51], [0.4, 3.14, 28.5], [0.39, 3.13, 26.56], [2.27, 2.68, 26.31], [-5.26, 4.46, 49.25], [-2.45, 7.27, 49.02], [-2.45, 7.26, 47.08], [-5.23, 4.49, 46.07], [-7.07, 4.97, 45.09], [-7.08, 4.96, 43.18], [-5.2, 4.52, 42.84], [-7.08, 4.96, 41.03], [-5.2, 4.52, 40.69], [-5.22, 4.49, 38.78], [-7.07, 4.97, 37.79], [-5.66, 6.38, 36.8], [-5.69, 6.36, 34.88], [-7.06, 4.98, 34.55], [-4.76, 9.61, 32.73], [-7.06, 4.98, 32.4], [-7.07, 4.96, 30.48], [-2.41, 7.31, 29.51], [-5.17, 4.53, 28.5], [-5.19, 4.52, 26.56], [-3.31, 4.08, 26.3], [-2.0, 5.39, 49.25], [-3.38, 4.02, 49.02], [-3.38, 4.0, 47.08], [-1.97, 5.42, 46.07], [-3.82, 5.9, 45.09], [-3.83, 5.89, 43.18], [-1.95, 5.45, 42.84], [-3.83, 5.89, 41.03], [-1.95, 5.44, 40.69], [-1.97, 5.42, 38.78], [-3.82, 5.9, 37.79], [-2.41, 7.31, 36.8], [-2.43, 7.29, 34.88], [-3.8, 5.91, 34.55], [-5.69, 6.35, 32.73], [-3.81, 5.91, 32.4], [-3.82, 5.9, 30.48], [-3.34, 4.05, 29.51], [-1.93, 5.47, 28.5], [-1.94, 5.45, 26.56], [-0.06, 5.01, 26.32], [-7.58, 6.78, 49.25], [-4.77, 9.59, 49.02], [-4.78, 9.58, 47.08], [-7.55, 6.81, 46.07], [-9.39, 7.29, 45.09], [-9.4, 7.29, 43.18], [-7.52, 6.84, 42.84], [-9.41, 7.28, 41.03], [-7.53, 6.84, 40.69], [-7.55, 6.82, 38.78], [-9.39, 7.3, 37.79], [-7.99, 8.7, 36.8], [-8.01, 8.68, 34.88], [-9.38, 7.31, 34.55], [-11.27, 7.75, 32.73], [-9.39, 7.3, 32.4], [-9.39, 7.29, 30.48], [-4.73, 9.63, 29.51], [-7.5, 6.86, 28.5], [-7.51, 6.85, 26.56], [-5.63, 6.4, 26.32], [-4.33, 7.71, 49.25], [-5.7, 6.34, 49.02], [-5.71, 6.33, 47.08], [-4.3, 7.74, 46.07], [-6.14, 8.22, 45.09], [-6.15, 8.22, 43.18], [-4.27, 7.77, 42.84], [-6.15, 8.21, 41.03], [-4.27, 7.77, 40.69], [-4.29, 7.75, 38.78], [-6.14, 8.22, 37.79], [-4.73, 9.63, 36.8], [-4.76, 9.61, 34.88], [-6.13, 8.24, 34.55], [-8.01, 8.68, 32.73], [-6.13, 8.23, 32.4], [-6.14, 8.22, 30.48], [-5.66, 6.38, 29.51], [-4.24, 7.79, 28.5], [-4.26, 7.78, 26.56], [-2.38, 7.33, 26.29]], "relaxed_positions_A": [[-8.37, 10.46, 6.75], [-7.32, 9.41, 8.75], [-9.41, 7.31, 8.75], [-6.27, 8.36, 10.73], [-8.37, 10.46, 13.03], [-5.23, 9.41, 15.02], [-7.32, 11.5, 15.02], [-6.28, 8.37, 17.01], [-8.37, 10.46, 19.29], [-7.27, 9.45, 21.27], [-9.39, 7.37, 21.26], [-6.17, 8.47, 23.27], [-4.18, 6.27, 6.75], [-3.14, 5.22, 8.75], [-1.04, 7.31, 8.75], [-2.09, 4.18, 10.73], [-4.18, 6.28, 13.03], [-1.05, 5.23, 15.02], [-3.14, 7.32, 15.02], [-2.09, 4.18, 17.01], [-4.18, 6.27, 19.29], [-3.08, 5.26, 21.27], [-1.01, 7.38, 21.26], [-1.97, 4.29, 23.27], [-8.37, 6.27, 6.75], [-7.32, 5.22, 8.75], [-5.23, 7.31, 8.75], [-2.09, 8.36, 10.73], [-8.37, 6.28, 13.03], [-5.23, 5.23, 15.02], [-7.32, 7.32, 15.02], [-6.28, 4.18, 17.01], [-8.37, 6.27, 19.28], [-7.28, 5.25, 21.26], [-5.2, 7.36, 21.27], [-6.16, 4.31, 23.27], [0.0, 2.09, 6.75], [-11.5, 9.41, 8.75], [-9.41, 11.5, 8.75], [-10.46, 8.36, 10.73], [0.0, 2.09, 13.03], [-9.41, 9.41, 15.02], [1.05, 3.14, 15.02], [-10.46, 8.37, 17.01], [0.0, 2.09, 19.28], [1.1, 1.07, 21.26], [3.17, 3.19, 21.27], [-10.33, 8.49, 23.27], [0.0, 6.27, 6.75], [1.05, 5.22, 8.75], [-1.04, 3.13, 8.75], [2.09, 4.18, 10.73], [0.0, 6.28, 13.03], [-1.05, 1.05, 15.02], [-3.14, 3.14, 15.02], [2.09, 4.18, 17.01], [-0.0, 6.28, 19.29], [1.08, 5.25, 21.27], [-1.03, 3.17, 21.26], [2.2, 4.3, 23.27], [-6.67, 10.02, 49.25], [-8.04, 8.64, 49.02], [-8.05, 8.63, 47.08], [-6.64, 10.04, 46.07], [-8.48, 10.53, 45.09], [-8.49, 10.52, 43.18], [-6.61, 10.08, 42.85], [-8.49, 10.52, 41.03], [-6.61, 10.07, 40.7], [-6.63, 10.05, 38.78], [-8.48, 10.53, 37.79], [-11.26, 7.75, 36.8], [-11.28, 7.73, 34.89], [-8.47, 10.54, 34.55], [2.2, 2.61, 32.74], [-8.47, 10.54, 32.4], [-8.48, 10.53, 30.49], [-8.0, 8.69, 29.5], [-6.58, 10.1, 28.5], [-6.6, 10.08, 26.56], [-4.72, 9.64, 26.33], [3.56, 3.98, 49.25], [2.19, 2.6, 49.02], [2.18, 2.59, 47.08], [3.59, 4.0, 46.07], [1.75, 4.48, 45.09], [1.74, 4.48, 43.18], [3.62, 4.03, 42.85], [1.73, 4.47, 41.03], [3.61, 4.03, 40.7], [3.6, 4.01, 38.78], [1.75, 4.49, 37.79], [-1.03, 1.71, 36.8], [-1.05, 1.69, 34.89], [1.76, 4.5, 34.55], [-0.13, 4.94, 32.74], [1.75, 4.49, 32.4], [1.74, 4.48, 30.49], [2.23, 2.64, 29.5], [3.64, 4.06, 28.5], [3.63, 4.04, 26.56], [-11.23, 7.78, 26.33], [-9.92, 9.09, 49.25], [-11.29, 7.71, 49.02], [-11.3, 7.7, 47.08], [-9.89, 9.11, 46.07], [0.82, 1.23, 45.09], [0.81, 1.22, 43.18], [-9.86, 9.15, 42.85], [0.8, 1.22, 41.03], [-9.87, 9.14, 40.7], [-9.89, 9.12, 38.78], [0.82, 1.23, 37.79], [2.22, 2.64, 36.8], [2.2, 2.62, 34.89], [0.83, 1.24, 34.55], [-1.06, 1.68, 32.74], [0.82, 1.24, 32.4], [0.81, 1.23, 30.49], [-11.25, 7.76, 29.5], [-9.84, 9.17, 28.5], [-9.86, 9.15, 26.57], [-7.98, 8.71, 26.34], [-2.95, 2.12, 49.25], [-0.14, 4.92, 49.02], [-0.14, 4.91, 47.08], [-2.92, 2.14, 46.07], [-0.58, 6.81, 45.09], [-0.59, 6.8, 43.18], [-2.89, 2.17, 42.85], [-0.59, 6.8, 41.03], [-2.89, 2.17, 40.7], [-2.91, 2.15, 38.78], [-0.58, 6.81, 37.79], [-3.35, 4.03, 36.8], [-3.38, 4.01, 34.89], [-0.56, 6.82, 34.55], [-2.45, 7.26, 32.74], [-0.57, 6.82, 32.4], [-0.58, 6.81, 30.49], [-0.1, 4.97, 29.5], [-2.87, 2.2, 28.49], [-2.88, 2.18, 26.56], [-1.0, 1.74, 26.33], [0.31, 3.05, 49.25], [-1.07, 1.67, 49.02], [-1.07, 1.66, 47.08], [0.34, 3.07, 46.07], [-1.51, 3.55, 45.09], [-1.52, 3.55, 43.18], [0.36, 3.1, 42.85], [-1.52, 3.54, 41.03], [0.36, 3.1, 40.7], [0.34, 3.08, 38.78], [-1.51, 3.56, 37.79], [-0.1, 4.96, 36.8], [-0.12, 4.94, 34.89], [-1.49, 3.57, 34.55], [-3.38, 4.01, 32.74], [-1.5, 3.57, 32.4], [-1.51, 3.55, 30.49], [-1.03, 1.71, 29.5], [0.39, 3.13, 28.49], [0.37, 3.11, 26.56], [2.25, 2.66, 26.34], [-5.27, 4.44, 49.25], [-2.46, 7.25, 49.02], [-2.47, 7.24, 47.08], [-5.24, 4.47, 46.07], [-7.08, 4.95, 45.09], [-7.09, 4.94, 43.18], [-5.21, 4.5, 42.85], [-7.1, 4.94, 41.03], [-5.22, 4.49, 40.7], [-5.24, 4.47, 38.78], [-7.08, 4.95, 37.79], [-5.68, 6.36, 36.8], [-5.7, 6.34, 34.89], [-7.07, 4.96, 34.55], [-4.77, 9.59, 32.74], [-7.08, 4.96, 32.4], [-7.09, 4.95, 30.49], [-2.42, 7.29, 29.5], [-5.19, 4.52, 28.5], [-5.21, 4.5, 26.56], [-3.33, 4.06, 26.33], [-2.02, 5.37, 49.25], [-3.39, 4.0, 49.02], [-3.4, 3.98, 47.08], [-1.99, 5.4, 46.07], [-3.83, 5.88, 45.09], [-3.84, 5.87, 43.18], [-1.96, 5.43, 42.85], [-3.84, 5.87, 41.03], [-1.96, 5.42, 40.7], [-1.98, 5.4, 38.78], [-3.83, 5.88, 37.79], [-2.42, 7.29, 36.8], [-2.45, 7.27, 34.89], [-3.82, 5.89, 34.55], [-5.7, 6.33, 32.74], [-3.82, 5.89, 32.4], [-3.84, 5.88, 30.49], [-3.35, 4.04, 29.5], [-1.94, 5.45, 28.5], [-1.95, 5.44, 26.56], [-0.07, 4.99, 26.33], [-7.6, 6.76, 49.25], [-4.79, 9.57, 49.02], [-4.79, 9.56, 47.08], [-7.57, 6.79, 46.07], [-9.41, 7.27, 45.09], [-9.42, 7.27, 43.18], [-7.54, 6.82, 42.85], [-9.42, 7.26, 41.03], [-7.54, 6.82, 40.7], [-7.56, 6.8, 38.78], [-9.41, 7.27, 37.79], [-8.0, 8.68, 36.8], [-8.02, 8.66, 34.89], [-9.4, 7.29, 34.55], [-11.28, 7.73, 32.74], [-9.4, 7.28, 32.4], [-9.41, 7.27, 30.49], [-4.75, 9.62, 29.5], [-7.52, 6.84, 28.49], [-7.53, 6.83, 26.56], [-5.65, 6.38, 26.34], [-4.34, 7.69, 49.25], [-5.72, 6.32, 49.02], [-5.72, 6.31, 47.08], [-4.31, 7.72, 46.07], [-6.15, 8.2, 45.09], [-6.16, 8.2, 43.18], [-4.28, 7.75, 42.85], [-6.17, 8.19, 41.03], [-4.29, 7.75, 40.7], [-4.31, 7.73, 38.78], [-6.16, 8.2, 37.79], [-4.75, 9.61, 36.8], [-4.77, 9.59, 34.89], [-6.14, 8.22, 34.55], [-8.03, 8.66, 32.74], [-6.15, 8.21, 32.4], [-6.16, 8.2, 30.49], [-5.68, 6.36, 29.5], [-4.26, 7.78, 28.49], [-4.28, 7.76, 26.56], [-2.4, 7.31, 26.33]], "largest_force_eV_per_A": 0.021}, "notes_on_the_results": {"warnings": ["The calculated cell of AuBr differs in shape from its measured one by over 5%, so the fit and the strains may not be the real crystal's."]}, "run_times": ["structure search with the learned potential PET-MAD and D3 (249 atoms): 385 s on 16 vCPUs (Intel Xeon).", "r²SCAN+rVV10 potentials and edges of a bulk crystal in our DFT code, 2 runs (7 to 8 atoms): 5 s each on 16 vCPUs (AMD EPYC).", "HSE06 band edges of a bulk crystal in our DFT code, 2 runs (7 to 8 atoms): 9 to 17 s each on 16 vCPUs (AMD EPYC).", "r²SCAN+rVV10 relaxation of a slab in our DFT code, 3 runs (60 to 249 atoms): 111 to 1,419 s each on 16 vCPUs (Intel Xeon).", "r²SCAN+rVV10 single point of a slab in our DFT code, 3 runs (60 to 249 atoms): 70 to 494 s each on 16 vCPUs (AMD EPYC, Intel Xeon)."]}